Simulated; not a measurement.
{"formula": "CuAuF5", "space_group": "C2/c", "property": "magnetic ground state among collinear orders", "method": {"name": "r²SCAN+U+rVV10 (U = 3 eV on Cu)", "program": "dft", "known_error": "It can choose the wrong order, or give one to a crystal that really has none, and on three antiferromagnets of divalent Cu in our tests, r²SCAN with a U made the strongest coupling 1.3 to 1.9 times the measured one. Its competing phases and elements may have used any of our builds. Put on one zero, their energies agreed within 0.13 meV per atom in nine of ten, but about one magnetic run in fifty ended in another state."}, "notes": ["The moments are spins alone, and a site's is that within a sphere whose radius is about 0.4 of its atom's shortest bond.", "A label such as F2 counts that element's sites, in the structure's order.", "The values with spin–orbit coupling rest on a further run, with no atom moved and the spins started along c. All the others leave it out.", "In our tests on five chlorides and bromides, the gap in r²SCAN with a U was up to 1.5 eV too narrow. We have tested no fluoride, whose gap may be several eV too narrow.", "With spin–orbit coupling a gap in r²SCAN+U+rVV10 is usually too narrow, so it needn't be nearer the real one than the gap without.", "Where Cu is beyond divalent, the gap and the moments can be false: r²SCAN with a U gave both to LaCuO₃, whose films are paramagnetic metals (Wang et al., arXiv:2504.07369, 2025)."], "caution": "Some of these results are doubtful; see the notes after them.", "structure": {"cell": {"a": 6.682, "b": 7.925, "c": 6.889, "beta": 93.05}, "sites": [["Cu", "4a", 0, 0, 0], ["Au", "4e", 0, 0.3796, 0.25], ["F", "4e", 0, 0.8995, 0.25], ["F", "8f", 0.1287, 0.1936, 0.3918], ["F", "8f", 0.1523, 0.4491, 0.8938]], "relaxed_in": "r²SCAN+U+rVV10 (U = 3 eV on Cu)", "starting_structure": "a calculated one from the Alexandria database"}, "values": {"magnetic_order": "antiferromagnetic", "kind_of_order_is_decided_in_this_method": true, "net_moment_μB_per_formula_unit": 0.0, "site_moments_μB": {"Cu": [0.79, -0.79], "F2": [0.04, -0.04]}, "with_spin_orbit": {"sizes_of_spin_moments_μB": {"Cu": 0.79}}, "without_it_on_the_same_k_points": {"sizes_of_spin_moments_μB": {"Cu": 0.79}}, "list_of_orders": [{"order": "spins opposed in all of the Cu–Cu pairs at 3.43 Å and all at 5.19 Å", "energy_meV_per_magnetic_atom": -4.8}, {"order": "spins opposed in all of the Cu–Cu pairs at 3.43 Å and half at 5.19 Å", "energy_meV_per_magnetic_atom": -4.7}, {"order": "the ground state's order (spins opposed in all of the Cu–Cu pairs at 3.43 Å and none at 5.19 Å)", "energy_meV_per_magnetic_atom": -4.6}, {"order": "spins opposed in half of the Cu–Cu pairs at 3.43 Å and none at 5.19 Å", "energy_meV_per_magnetic_atom": -2.2}, {"order": "parallel spins", "energy_meV_per_magnetic_atom": 0}]}, "ground_state": {"method": "r²SCAN+U+rVV10", "program": "dft", "energy_above_hull_meV_per_atom": 64}, "notes_on_the_results": {"notes": ["By their coarse meshes of k-points, the list's energies can be several meV off.", "Another structure of this formula, a measured one (COD 1510115) in space group P-1, lies 57 meV per atom below the crystal.", "Spins are opposed in all of the Cu–Cu pairs at 3.44 Å. The spins form alternating (001) layers, 3.4 Å apart.", "This is the lowest state found from 15 collinear starts. The list's distances and energies, per Cu, are from rougher runs with fewer k-points, on the structure relaxed from parallel spins. With the two compared states relaxed and with the full k-points, this state lies 4.9 meV per Cu below parallel spins. The order that is lowest in the list has no final run to set against this one, so the pattern of the opposed spins is in doubt. The list leaves out further states, from −2.1 up.", "The electrons with a U may settle in several states, and this is the lowest that a search found in this cell."]}}